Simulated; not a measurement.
{"formula": "Li2AgVCl6", "space_group": "R3", "property": "effective masses", "method": {"name": "r²SCAN+U without spin–orbit coupling or phonons, as the bare bands' conductivity masses, averaged over each edge's carriers at 300 K", "program": "The DFT code and BoltzTraP2 26.3.1"}, "notes": ["A carrier's mass is the harmonic mean over directions.", "The distance to the next band is the least at one k-point, among the states within 0.1 eV of the edge.", "A density-of-states mass is that of one band with both spins which would hold as many carriers.", "The moments are held in their order, which a real crystal may have lost at 300 K. Another order, even of nearly the same energy, can halve or double a heavy mass.", "These masses can depend strongly on the U, and with the same U two codes differed by a quarter in one of our tests. Real carriers in such a crystal may hop as small polarons, which are left out.", "Coordinates of k are in the reciprocal axes of the conventional cell.", "The remaining notes are on the crystal's structure and ground state.", "In our tests on five chlorides and bromides, the gap in r²SCAN with a U was up to 1.5 eV too narrow.", "r²SCAN+U can choose the wrong magnetic order, or give one to a crystal that really has none."], "caution": "Some of these results are doubtful; see the notes after them.", "structure": {"cell": {"a": 6.381, "c": 17.503}, "sites": [["Li", "3a", 0, 0, 0], ["Li", "3a", 0, 0, 0.4853], ["Ag", "3a", 0, 0, 0.194], ["V", "3a", 0, 0, 0.6789], ["Cl", "9b", 0.0077, 0.3215, 0.7519], ["Cl", "9b", 0.0225, 0.7135, 0.5944]], "relaxed_in": "r²SCAN+U (U = 1 eV on V)", "starting_structure": "a calculated one from the Alexandria database"}, "values": {"electron_mass_mₑ": 7.9, "electron_masses_by_direction_mₑ": {"in the ab plane": 7.6, "along c": 8.5}, "electron_density_of_states_mass_mₑ": 3.5, "effective_density_of_conduction_states_at_300_K_per_cm3": 1.7e+20, "conduction_bottom_at": "Γ", "distance_to_the_next_conduction_band_of_its_spin_eV": 1.47, "distance_to_the_conduction_bottom_of_the_other_spin_eV": 1.26, "hole_mass_mₑ": 6.3, "hole_masses_by_direction_mₑ": {"in the ab plane": 6.5, "along c": 6.0}, "hole_density_of_states_mass_mₑ": 9.7, "effective_density_of_valence_states_at_300_K_per_cm3": 7.6e+20, "valence_top_at": "zone-boundary point k = (0, 0.5, 1)", "distance_to_the_next_valence_band_of_its_spin_eV": 0.0, "distance_to_the_valence_top_of_the_other_spin_eV": 0.21}, "ground_state": {"method": "r²SCAN+U", "program": "dft", "energy_above_hull_meV_per_atom": 18, "magnetic_order": "ferromagnetic", "kind_of_order_is_decided_in_this_method": false}, "notes_on_the_results": {"notes": ["HSE06 puts the valence top at Γ, so the holes' masses may differ from these.", "The gap of these bands, 1.22 eV, is well under HSE06's, 2.64, but HSE06 can overstate the gaps of such compounds, so either may be the nearer.", "The remaining notes are on the crystal's structure and ground state.", "The magnetic order is undecided, since the lowest states are too close to rank with confidence.", "The gap depends on the order: in r²SCAN+U and on the same k-points, another state, with opposed spins and no net moment, has a gap that is 0.12 eV wider."], "on_the_method": {"known_error": "We have no test on magnets or on bands as narrow as its electrons' and holes', whose masses depend strongly on the functional and the U, and whose real carriers often hop as small polarons."}}, "run_times": {"this_property": ["r²SCAN+U single point with band energies, 5 runs (10 atoms, 6×6×6 k-mesh, spin-polarised): from 19 s (bands at 51 k-points) to 46 s (bands at 320 k-points) on 16 vCPUs, summing to 2.5 min.", "BoltzTraP2, band interpolation and Boltzmann transport (10 atoms, 6 bands, 366 irreducible k-points): 6 s on 4 vCPUs (Intel Xeon).", "Together these used 41 vCPU-minutes."]}}